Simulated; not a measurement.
{"formula": "ZrPt2", "space_group": "I4/mmm", "property": "Bader charges", "method": {"name": "r²SCAN, with Bader's analysis of the density", "program": "our DFT code", "known_error": "In our tests on over 100 crystals, our DFT code's and VASP's mean charges of an element differed by 0.01 e in the median, and by about 0.3 e at most, in perchlorates, where our DFT code's match a calculation with all the electrons."}, "notes": ["A Bader charge is not an oxidation state: in a salt it's usually smaller, and in an alloy it also counts how the atoms share the space.", "Our own script averages the atoms' charges, and gives any maximum of the density on a bond between two like atoms of a non-metal or metalloid to those atoms.", "Electrons between the atoms, as in an electride, count as an atom's unless the density has a maximum there.", "The values leave out spin–orbit coupling."], "structure": {"cell": {"a": 3.476, "c": 8.679}, "sites": [["Zr", "2a", 0, 0, 0], ["Pt", "4e", 0, 0, 0.3392]], "relaxed_in": "r²SCAN", "starting_structure": "a calculated one from the Alexandria database"}, "values": {"mean_charges_e": {"Zr": 1.9, "Pt": -0.95}, "mean_basin_volumes_Å3": {"Zr": 12.0, "Pt": 20.2}}, "ground_state": {"method": "r²SCAN", "program": "our DFT code", "energy_above_hull_meV_per_atom": 74, "magnetic_order": "none"}, "run_times": {"this_property": ["Our DFT code, r²SCAN single point with Bader charges (3 atoms, 4,000 k-points): 19 s on 4 vCPUs (Intel Xeon)."]}}